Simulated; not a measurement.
{"formula": "Li2Pt3B", "space_group": "P4_332", "property": "Bader charges", "method": {"name": "r²SCAN, with Bader's analysis of the density", "program": "our DFT code", "known_error": "In our tests on over 100 crystals, our DFT code's and VASP's mean charges of an element differed by 0.01 e in the median, and by about 0.3 e at most, in perchlorates, where our DFT code's match a calculation with all the electrons."}, "notes": ["A Bader charge is not an oxidation state: in a salt it's usually smaller, and in an alloy it also counts how the atoms share the space.", "Our own script averages the atoms' charges, and gives any maximum of the density on a bond between two like atoms of a non-metal or metalloid to those atoms.", "Electrons between the atoms, as in an electride, count as an atom's unless the density has a maximum there.", "The values leave out spin–orbit coupling."], "structure": {"cell": {"a": 6.788}, "sites": [["Li", "8c", 0.4466, 0.4466, 0.4466], ["Pt", "12d", 0.125, 0.688, 0.562], ["B", "4a", 0.125, 0.125, 0.125]], "relaxed_in": "r²SCAN", "starting_structure": "a measured one from the Crystallography Open Database"}, "values": {"mean_charges_e": {"Li": 0.87, "Pt": -0.66, "B": 0.25}, "mean_basin_volumes_Å3": {"Li": 3.3, "Pt": 21.8, "B": 6.2}}, "ground_state": {"method": "r²SCAN", "program": "our DFT code", "energy_above_hull_meV_per_atom": 0, "magnetic_order": "none"}, "run_times": {"this_property": ["Our DFT code, r²SCAN single point with Bader charges (24 atoms, 500 k-points): 34 s on 16 vCPUs (AMD EPYC)."]}}